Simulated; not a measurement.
{"formula": "BaV2TeO8", "space_group": "P2_1/c", "property": "point defect", "of": {"defect": "K on Ba's site"}, "method": {"name": "r²SCAN supercell at one k-point, searched from several starting structures in PBEsol, corrected for its size, and set against HSE06's band edges", "program": "VASP 6.6.1, with our DFT code for the band edges and the permittivity, and pydefect 0.10.1 for the correction", "known_error": "Twenty-four acceptors' levels were 0.26 eV from measured ones on average, and mostly too deep; formation energies were 0.5 eV off for Schottky and Frenkel pairs, nearly all in halides, and a like calculation of neutral oxygen vacancies was 0.8 eV off."}, "notes": ["Charges from +1 to −1 were calculated, in a supercell of 96 atoms whose images lie 11.2 Å apart. There, at one mean-value k-point, away from Γ, VASP relaxed ten defect structures with PBEsol, and then, with r²SCAN, the best at each charge that the defect held. A relaxation stops, often at its first step in the second functional, once it is predicted to gain under 4 meV more in the first or 8 meV in the second, and that gain is counted. One that runs out of steps may have up to 50 meV left. The size correction (after Kumagai and Oba) uses a static permittivity of 8 to 21 by axis.", "This K has no valence electron left to give once the defect's charge is −1, so at +1 the further holes are on the host's atoms. Only the nearest neighbours are listed, so longer bonds may be left out.", "The remaining notes are on the crystal's structure and ground state.", "In our tests on thirteen oxides of pentavalent V, the gap in r²SCAN was from 13% narrower than the measured one to 30% wider, and more often wider."], "caution": "Some of these results are doubtful; see the notes after them.", "values": {"stable_charges": null, "transition_levels": null, "formation_energy_with_fermi_level_at_valence_band_top_eV": null, "formation_energy_with_fermi_level_in_mid_gap_eV": null}, "structure": {"cell": {"a": 9.675, "b": 5.625, "c": 14.302, "beta": 111.8}, "sites": [["Ba", "4e", 0.2533, 0.1867, 0.161], ["V", "4e", 0.0185, 0.1508, 0.3649], ["V", "4e", 0.494, 0.1595, 0.4124], ["Te", "4e", 0.2161, 0.6666, 0.4079], ["O", "4e", 0.0674, 0.1277, 0.2662], ["O", "4e", 0.0749, 0.6202, 0.937], ["O", "4e", 0.1043, 0.0994, 0.941], ["O", "4e", 0.1638, 0.6712, 0.1733], ["O", "4e", 0.3457, 0.6126, 0.5439], ["O", "4e", 0.3626, 0.1372, 0.8595], ["O", "4e", 0.3737, 0.543, 0.9543], ["O", "4e", 0.487, -0.0103, 0.6807]], "relaxed_in": "r²SCAN", "starting_structure": "a measured one from the Crystallography Open Database"}, "ground_state": {"method": "r²SCAN", "program": "our DFT code", "energy_above_hull_meV_per_atom": 3, "magnetic_order": "none"}, "notes_on_the_results": {"notes": ["The band edges are HSE06's, by our DFT code, 3.9 eV apart. Aligned by the mean electrostatic potential, HSE06's valence-band top lies 0.50 eV below r²SCAN's, and its conduction-band bottom 0.56 eV above r²SCAN's, whose gap is 2.82 eV with the supercell's settings. These values leave out spin–orbit coupling, which hardly changes the ground state's gap. Unless it is said below, a deep level stays put while those edges move, so its depth changes by that edge's shift.", "The defect's levels aren't settled, since at a charge of −1 a run didn't finish or didn't settle.", "The study goes on without counting those runs of the defect, so none of the numbers below is settled. As the Fermi level rises through the gap, the defect's charge goes from +1 to −1. (+1/−1) isn't settled: at a charge of 0, the search for a trapped hole found only one that has at most a quarter of its orbital on any one atom, and whose depth this method can't give. Such a carrier can still be a small polaron that one atom shares with its neighbours. By r²SCAN or r²SCAN+rVV10, with the self-interaction taken out, most that we examined had over two thirds of their orbital on seven atoms. Whatever that state's energy, the charges +1 and −1 cross 1.37 eV above the valence-band top and 2.51 eV below the conduction-band bottom, so the acceptor level is at least that deep. The charge of +1 may not be stable at all, since the state at a charge of 0 may lie lower.", "At a charge of −1, it has 9 O at 2.76 to 3.19 Å, where Ba had 9 O at 2.75 to 3.15 Å. At a charge of +1, it has 8 O at 2.69 to 3.09 Å, where Ba had 9 O at 2.75 to 3.15 Å (of which 1 O is now 3.44 Å away), and one O atom has moved 1.2 Å off its site.", "Formation energy, not settled: 0.16 eV with the Fermi level in mid-gap (−0.64 eV at the valence-band top and −1.78 eV at the conduction-band bottom), under the conditions of growth that favour the defect most, with chemical potentials, counted from the elements at 0 K, of −3.58 eV for K and −7.06 eV for Ba, in equilibrium with O₂ gas at 1000 K and 1 bar, solid BaV₂O₆ from the Materials Project, solid KV₃O₈ from the Materials Project and solid K₃V₅O₁₄ from the Materials Project. Where the energy is below zero, the defect would form until it had moved the Fermi level. These energies put the crystal 3 meV per atom above its competing phases of other formulas, which is within the functional's error, so it is taken as level with them, which narrows the chemical potentials' range or fixes them.", "At a charge of −1 at least one starting structure didn't settle, or rearranged the whole cell, and is left out.", "These further numbers aren't settled. A state at a charge of 0 isn't counted, since a carrier might trap itself more deeply. If it is counted, then by r²SCAN's own states, at +1, 0 and −1, the metastable (0/−1) lies 0.76 eV above the valence-band top. At a charge of 0 the search for a trapped hole found one that is bound by 0.83 eV, but only 24% of it lies on its leading atom. The distortion that traps the hole costs 1.09 eV, so that its light would peak at 1.96 eV."]}, "run_times": {"this_property": ["Our DFT code, r²SCAN single point (48 atoms, 12 k-points): 24 s on 4 vCPUs (AMD EPYC).", "Our DFT code, HSE06 single point with band energies (48 atoms, 12 k-points, bands at 1 k-point): 4.2 min on 32 vCPUs (AMD EPYC).", "Our DFT code, r²SCAN single point with band energies (48 atoms, 30 k-points, bands at 4 k-points): 15 s on 16 vCPUs (AMD EPYC).", "Our DFT code, r²SCAN DFPT Γ-point phonons, permittivity and Born charges with their ground state (48 atoms, 24 k-points, further k-points of its own for the field's response): 4.9 min on 16 vCPUs (AMD EPYC).", "pydefect, finite-size charge corrections, 17 runs: 2 to 5 s each on 4 vCPUs, summing to 45 s.", "Its runs, timed or not, include those on the perfect crystal, and any on an element, but not those behind its hull of competing phases."]}}